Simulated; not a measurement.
{"property": "capture of carriers at a defect's level", "host": "diamond", "formula": "C", "space_group": "Fd-3m", "defect": "B on a site of C next to an interstitial C", "symbol": "B_C–C_i", "level": "(+1/0)", "series": ["Capture at the levels of B_C–C_i in diamond", "Capture at the (+1/0) level of B_C in diamond, alone and with a neighbouring defect", "Capture at the (+1/0) level of C_i in diamond, alone and with a neighbouring defect"], "method": "Every value is calculated by DFT, and not measured, in our plane-wave PAW DFT code. Each is under its method's name: the screened hybrid HSE06; DD-r²SCAN, which is r²SCAN with a share of 1/ε∞ = 0.173 of unscreened exact exchange; the middle-range hybrid HISS; or plain r²SCAN, whose gap is too narrow. The cell has 216 sites, on r²SCAN's lattice, with a shifted 2×2×2 k-mesh and smooth cutoffs centred on 390 eV (HSE06, DD-r²SCAN, HISS and r²SCAN). Each charge's start came from a search of many sites, shapes and spins in r²SCAN and HSE06, on an earlier build. HSE06 relaxed those starts. To find two states that a downhill path joins, one charge's structure is then given the other charge and relaxed. Each method relaxed both states at those spins, and followed each along the line through the minima, with closed shells kept unpolarised. Lower electronic states were searched for at both minima's structures, and not at the other points. The points take a looser SCF tolerance than the default, which moved a test's energy by under 0.2 meV. Where the carrier leaves its orbital on the defect, the difference of the two curves is extended as a straight line. Levels have Kumagai and Oba's correction (Phys. Rev. B 89, 195205), and count from that method's own band edges. Cross-sections follow Alkauskas, Yan and Van de Walle (Phys. Rev. B 90, 075202), on each method's anharmonic curves. All take HSE06's electron–phonon coupling with the bands within 26 meV of the edge, uncorrected for the cell's charge, and a point charge's Sommerfeld factor at HSE06's harmonic mean mass. That analysis is by our own code. There is no spin–orbit coupling, dispersion term, vibrational entropy or narrowing of the gap by vibrations.", "lab_check": {"result": "This kind missed most of the marks that were set before it was compared with measurements. Only its levels passed. The figures are HSE06's, mostly for Si, Ge and GaN, and no gate oxide or silicon nitride was checked.", "levels": "Passed in HSE06 and DD-r²SCAN, and missed in the other two. 55 of 57 were found, and missed by 0.13 eV on average (10% of the gap), and by up to 0.67. DD-r²SCAN's missed by 0.13, HISS's by 0.18 and r²SCAN's by 0.28. Differences within a host missed by 0.14 eV, which is 90% of their mean size, though those over 0.2 eV had the right sign in 93% of pairs. The only three in oxides (Ga₂O₃ and ZnO) were all about 0.4 eV too shallow (34 to 71% of their depth). HSE06's gaps of GaN and AlN are 8% too narrow, and the other hybrids' 5 to 16% too wide. Oxides' gaps may be further off.", "relaxation_energies": "Missed. 20 were too large by 0.17 eV on average (53% of the measured mean), as an offset and not a factor, and the other hybrids' were larger still. In GaN about 0.07 eV of that comes from how the measured ones are defined. Changes within a host were good to 28%, and those over 0.1 eV had the right sign in 96% of pairs. Ten phonon energies were 37% too low, largely as they leave out the ions beyond the cell.", "light": "Missed. All 16 energies were too low, by 0.45 eV on average (17%; DD-r²SCAN's missed by 12% and HISS's by 11%) and by up to 1.3 in ZnO, though changes over 0.2 eV within a host all had the right sign. Ten widths in GaN were within 11% on average, but their order was unreliable.", "cross_sections": "Missed badly. 30 of 44 got a value. The 16 that release under three times their relaxation energy were off by a median factor of 10, and by up to 10⁵. The other 14 were off by a median factor of about 6,000, and by up to 10¹⁰ or more, nearly all too low, as were all 7 at attractive centres.", "barriers": "Missed. The cross-sections' own had a value for only 11, which missed by 0.02 eV on average, or as much as their size. Of the 16 classical barriers on the curves, 8 were under 0.1 eV, and the rest were 0.12 to 2.3 eV. So a high barrier or a small cross-section here doesn't show that the real capture is slow."}, "known_error": "A random sample, of 69 levels of 25 defects, was repeated in HSE06 in a cell about twice as large, at one k-point. In gaps over 2 eV the levels moved by 0.3% of the gap on average, the relaxation energies by 1.5% of their mean and the barriers by 5% of theirs. In narrower gaps those were 1.3%, 7% and 27%, the last mostly in a few cases. Cross-sections typically moved under twofold, but at worst by over 10⁵ (in Ge). By the later, fuller set of those repeats, about one in nine distances between the minima, and one in seven Huang–Rhys factors, moved by 10% or more. Searching 26 crossings in all coordinates changed their barriers by about 20% of their mean, and lowered 5 by over 0.1 eV. In a small cell, VASP's HSE06 repeated 172 sums of the two relaxation energies to 0.3% of their mean in the wider gaps, and to 0.5% in the narrower. In one more it ended in another electronic state, and was 55% higher. A barrier that rests on an extended curve is rough. Searching 61 defects again, with three times the random moves, found a lower state at 7 of their 183 stable charges (4%).", "definitions": "Q is the mass-weighted distance along the straight line from the higher charge's minimum (x = 0) to the lower's (x = 1). A charge's relaxation energy is its energy at the other's structure above its own minimum. Its phonon energy is from the cell's curvature along Q about that minimum, and its Huang–Rhys factor counts the phonons in its relaxation. A barrier on the curves is the least classical energy at which the two states meet, with the carrier at its band's edge. Tunnelling or a crossing off the line can make a real activation energy far lower, and a repulsive centre's field adds to it. Marcus's is (released − λ)²/4λ, for the mean relaxation energy λ, where the two are within twofold. A capture is inverted if it releases more than the final charge's relaxation energy. Light's energies are vertical ones, between the level and that band's edge. They're given where they lie in the gap and both charges keep the carrier on the defect, and don't show that it glows. A width is at half height, for a Gaussian. It takes one vibration along the line for all those in the cell, and so is narrower than they would give wherever soft and stiff ones both take part. A cross-section is for direct capture by many phonons alone, into one final structure, and is the coefficient over √(3kT/m), with the density-of-states mass. It leaves out capture through excited or hydrogen-like states, other vibrations, Auger capture and light, so a real one can be far larger. The carrier is taken to be in its band, though many oxides trap holes by themselves. A host's atom between the sites, with an empty site beside it, has sometimes just swung aside by about 1 Å, with its bonds whole. A small v is a vacancy.", "notes_with_values_in_HSE06_unless_they_name_another_method": ["Some of these results are doubtful; see the notes after them."], "band_gap_eV": {"HSE06": 5.29, "DD-r²SCAN": 5.59, "HISS": 6.02, "r²SCAN": 4.36}, "level_above_valence_band_eV": {"HSE06": 1.17, "DD-r²SCAN": 1.18, "HISS": 1.33, "r²SCAN": 0.71}, "distance_between_the_minima_u½Å": {"HSE06": 0.47, "DD-r²SCAN": 0.37, "HISS": 0.45, "r²SCAN": 0.36}, "longest_move_of_an_atom_Å": {"HSE06": 0.09, "DD-r²SCAN": 0.04, "HISS": 0.08, "r²SCAN": 0.04}, "states": [{"charge": 1, "net_spin_μB": 0, "structure_in_HSE06": "One B lies on a 4-fold site of C, with 5 C at 1.50 to 1.90 Å. One C lies 0.71 Å from a 4-fold site of C, with 2 C at 1.26 to 1.35 Å and 1 B at 1.50 Å. Those two atoms are 1.50 Å apart. Of the host's other atoms, these have drawn apart: C–C from 1.54 to 2.30 Å.", "relaxation_energy_eV": {"HSE06": 0.18, "DD-r²SCAN": 0.13, "HISS": 0.17, "r²SCAN": 0.12}, "phonon_energy_meV": {"HSE06": 83, "DD-r²SCAN": 87, "HISS": 84, "r²SCAN": 87}, "Huang_Rhys_factor": {"HSE06": 2.2, "DD-r²SCAN": 1.4, "HISS": 2.0, "r²SCAN": 1.4}}, {"charge": 0, "net_spin_μB": 1, "structure_in_HSE06": "One B lies on a 4-fold site of C, with 5 C at 1.54 to 1.89 Å. One C lies 0.71 Å from a 4-fold site of C, with 2 C at 1.25 to 1.35 Å and 1 B at 1.54 Å. Those two atoms are 1.54 Å apart. Of the host's other atoms, these have drawn apart: C–C from 1.54 to 2.33 Å.", "relaxation_energy_eV": {"HSE06": 0.13, "DD-r²SCAN": 0.13, "HISS": 0.13, "r²SCAN": 0.12}, "phonon_energy_meV": {"HSE06": 70, "DD-r²SCAN": 87, "HISS": 74, "r²SCAN": 87}, "Huang_Rhys_factor": {"HSE06": 1.8, "DD-r²SCAN": 1.5, "HISS": 1.8, "r²SCAN": 1.4}}], "electron_capture": {"reaction": "B_C–C_i(+1) + e⁻ → B_C–C_i(0)", "centre": "attractive", "energy_released_eV": {"HSE06": 4.13, "DD-r²SCAN": 4.41, "HISS": 4.69, "r²SCAN": 3.65}, "barrier_rests_on_an_extended_curve_in": "DD-r²SCAN and r²SCAN", "barrier_on_the_curves_eV": {"HSE06": "not found, as the level stops moving", "DD-r²SCAN": "over 2.5", "HISS": "not found, as the level stops moving", "r²SCAN": "over 2.5"}, "Marcus's_barrier_eV": {"HSE06": "over 2.5", "DD-r²SCAN": "over 2.5", "HISS": "over 2.5", "r²SCAN": "over 2.5"}, "emitted_light_eV": {"HSE06": 4.0, "DD-r²SCAN": 4.28, "HISS": 4.56, "r²SCAN": 3.53}, "its_width_at_0_K_eV": {"HSE06": 0.2, "DD-r²SCAN": 0.25, "HISS": 0.21, "r²SCAN": 0.24}, "absorbed_light_that_frees_the_carrier_eV": {"HSE06": 4.3, "DD-r²SCAN": 4.54, "HISS": 4.86, "r²SCAN": 3.77}, "doubts_on_the_cross_section": "An attractive centre often captures much faster through its hydrogen-like states.", "direct_multiphonon_cross_section_at_300_K_cm²": {"DD-r²SCAN": "under 1e-24", "r²SCAN": "under 1e-24"}, "in_HSE06": {"coupling_eV_per_u½Å": 0.11, "coupling_taken_at": "B_C–C_i(0)", "Sommerfeld_factor_at_300_K": 17.0}}, "hole_capture": {"reaction": "B_C–C_i(0) + h⁺ → B_C–C_i(+1)", "centre": "neutral", "energy_released_eV": {"HSE06": 1.17, "DD-r²SCAN": 1.18, "HISS": 1.33, "r²SCAN": 0.71}, "barrier_on_the_curves_eV": {"DD-r²SCAN": "over 2.5"}, "Marcus's_barrier_eV": {"HSE06": 1.71, "DD-r²SCAN": 2.19, "HISS": 2.29, "r²SCAN": 0.75}, "emitted_light_eV": {"HSE06": 0.99, "DD-r²SCAN": 1.05, "HISS": 1.15, "r²SCAN": 0.59}, "its_width_at_0_K_eV": {"HSE06": 0.3, "DD-r²SCAN": 0.25, "HISS": 0.3, "r²SCAN": 0.24}, "absorbed_light_that_frees_the_carrier_eV": {"HSE06": 1.29, "DD-r²SCAN": 1.3, "HISS": 1.46, "r²SCAN": 0.83}, "doubts_on_the_cross_section": "In HSE06 the capture releases over three times its relaxation energy, where one vibration gives far too little, and other routes usually take over.", "direct_multiphonon_cross_section_at_300_K_cm²": {"HSE06": 9.8e-21, "DD-r²SCAN": 5.2e-23, "HISS": 3.8e-22, "r²SCAN": 6.9e-19}, "its_range_among_the_hybrids_in_decades": 2.3, "in_HSE06": {"coupling_eV_per_u½Å": 0.025, "coupling_taken_at": "B_C–C_i(+1)", "Sommerfeld_factor_at_300_K": 1.0, "coefficient_at_300_K_cm³_per_s": 1.5e-13, "cross_section_cm²": {"150 K": 7.8e-21, "450 K": 2.1e-20}, "its_activation_energy_near_300_K_eV": 0.03}}, "agreement_between_methods": {"the_level_lies": {"in the gap's lower half": "HSE06, DD-r²SCAN, HISS and r²SCAN"}, "the_lower_barrier_on_the_curves_is": {"neither, within 0.05 eV or both too high": "DD-r²SCAN", "the hole's": "r²SCAN"}, "the_electron's_capture_is": {"inverted": "HSE06, DD-r²SCAN, HISS and r²SCAN"}, "the_hole's_capture_is": {"inverted": "HSE06, DD-r²SCAN, HISS and r²SCAN"}, "range_of_λ_among_the_hybrids_as_percent_of_its_mean": 18}, "atoms_in_HSE06": {"orbital_that_takes_the_carrier": "By Löwdin's projections at x = 0.5 and one k-point, which can make like atoms differ, it has 60% on C1 (mostly p), and 2% on the half of the atoms that is furthest from the defect.", "bonds_and_near_distances_that_change_most_Å_from_+1_to_0": ["C1–B1 1.498 → 1.542", "C7–C3 1.529 → 1.496", "C9–C10 1.508 → 1.487", "C4–B1 1.587 → 1.570", "C5–B1 1.587 → 1.571", "C8–C3 1.529 → 1.513"], "columns": "atom | place at x = 0, in Å from the defect's middle | move to x = 1, in Å | moments at x = 0 and 1, in μB", "nearest_atoms": ["B1 | 0.52 -0.15 0.52 | 0.00 0.00 0.01 | 0.00 0.04", "C1 | -0.52 0.15 -0.52 | -0.08 0.01 0.03 | 0.00 0.47", "C2 | -0.29 1.37 -0.29 | 0.00 -0.01 0.00 | 0.00 0.05", "C6 | 1.38 0.91 1.38 | 0.00 -0.01 0.00 | 0.00 0.00", "C7 | -0.41 -1.05 -2.27 | -0.02 0.00 -0.01 | 0.00 0.03", "C8 | -2.27 -1.05 -0.41 | -0.01 -0.01 -0.03 | 0.00 0.04", "C9 | -1.31 1.89 0.57 | 0.03 0.02 0.01 | 0.00 0.04", "C10 | -0.40 2.71 1.45 | 0.00 0.01 0.01 | 0.00 0.01"]}, "curves_in_HSE06": {"columns": "x | Q in u½Å | the cell's energy in eV above its own minimum, of B_C–C_i(+1) | of B_C–C_i(0). Brackets mark a point that the curve leaves out, as one charge's electrons are changing their state there or before it, and a dash one that wasn't obtained.", "points": ["-3.68 | -1.73 | 2.599 | 2.946", "-2.72 | -1.28 | 1.405 | 1.775", "-1.80 | -0.85 | 0.606 | 0.966", "-0.88 | -0.42 | 0.143 | 0.433", "0.00 | 0.00 | 0.000 | 0.125", "0.25 | 0.12 | 0.011 | 0.071", "0.50 | 0.24 | 0.045 | 0.032", "0.75 | 0.35 | 0.100 | 0.008", "1.00 | 0.47 | 0.178 | 0.000", "2.04 | 0.96 | 0.729 | 0.151", "3.05 | 1.44 | 1.609 | 0.622", "4.99 | 2.35 | 4.186 | 2.617"]}, "host_crystal": {"primitive_cell_Å": ["0.0000 1.7799 -1.7799", "-1.7799 -1.7799 0.0000", "0.0000 1.7799 1.7799"], "supercell_matrix": [[-3, 0, 3], [-3, 0, -3], [-3, -6, -3]], "nearest_image_Å": 10.7, "means_over_directions_in_r²SCAN": {"optical_permittivity": 5.78, "static_permittivity": 5.78}, "masses_of_one_band_and_valley_in_HSE06": {"electron": {"density_of_states": 0.48, "harmonic_mean": 0.37}, "hole": {"density_of_states": 0.61, "harmonic_mean": 0.33}}}, "notes_on_the_results": {"notes_with_values_in_HSE06_unless_they_name_another_method": ["This B_C–C_i(+1) lies 0.04 eV above the lowest that was found at that charge. The level between the two charges' lowest states is at 1.21 eV from the valence band's edge.", "In HSE06 and HISS the level stops moving along the line before it reaches the conduction band. An excited state, which an extended curve may follow, or other motions could still take it there, so this doesn't show that electrons are captured slowly."]}, "run_times": ["HSE06 relaxation and search for lower electronic states in our DFT code, 3 runs (217 atoms): 22 to 30 s each on one H100.", "HSE06 in our DFT code: both charges' relaxations, the points of both curves, and the searches for lower electronic states (217 atoms): 178 s on one H100.", "HSE06 relaxation of the perfect supercell, and band edges in the primitive cell, in our DFT code (216 atoms): 9 s on one H200.", "HSE06 electron–phonon couplings with the band edges in our DFT code (217 atoms): 107 s on one H100.", "DD-r²SCAN in our DFT code: both charges' relaxations, the points of both curves, and the searches for lower electronic states (217 atoms): 237 s on one H100.", "DD-r²SCAN relaxation of the perfect supercell, and band edges in the primitive cell, in our DFT code (216 atoms): 15 s on one H200.", "HISS in our DFT code: both charges' relaxations, the points of both curves, and the searches for lower electronic states (217 atoms): 248 s on one H100.", "HISS relaxation of the perfect supercell, and band edges in the primitive cell, in our DFT code (216 atoms): 27 s on one H200.", "r²SCAN in our DFT code: both charges' relaxations, the points of both curves, and the searches for lower electronic states (217 atoms): 1,043 s on 32 vCPUs (AMD EPYC 9755).", "r²SCAN relaxation of the perfect supercell, and band edges in the primitive cell, in our DFT code (216 atoms): 27 s on 32 vCPUs (Intel Xeon)."]}